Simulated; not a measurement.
{"molecule": "PH", "what": "The cross section and rate for the ionisation of phosphorus monohydride by electrons, with its polarisability, in the gas", "formula": "HP", "about": "Each species is calculated as one molecule in vacuum, in its lowest form found. Molecules are chosen to fill series, and some have never been made.", "series": ["The ions of MH, in the gas", "The ions of PX, in the gas", "The ions of POₙH, in the gas", "The ions of PHₙ, in the gas", "The ions of PHMeₙ, in the gas", "The ions of PHFₙ, in the gas", "The ions of PHClₙ, in the gas", "The ions of PHBrₙ, in the gas"], "method": {"structure": "The lowest form found of the neutral, a triplet, from starts that the learned potential OrbMol-v2 proposed. It was relaxed in ωB97X-D3(BJ), in PySCF.", "cross_section": "The binary-encounter-Bethe (BEB) model of Kim and Rudd (Phys. Rev. A 50, 3954), a formula with no fitted constant, on the binding and kinetic energies of Hartree–Fock orbitals from PySCF 2.15.1. Those are in def2-TZVP. The level with the largest share (96%) of the orbital that ωB97X-D3(BJ)'s ion lacks is moved to ωB97M-V's vertical ionisation energy, as is any that lies above that, and the others keep Hartree–Fock's energies, which are often too deep. The rates depend strongly on those levels, so they're rougher than the peak. It's the total over all the ions that a collision gives, but leaves out excitation followed by autoionisation. Orbitals of like energies are listed together. Atoms beyond Ne have that basis uncontracted, and SBKJC core potentials, after Huo and Kim (Chem. Phys. Lett. 319, 576). Ionisation from those cores is left out.", "on_G₀W₀'s_levels": "The same sum, on ωB97X-D3(BJ)'s orbitals in that basis, with their binding energies from PySCF's G₀W₀ (density-fitted, by analytic continuation), and with no level moved. Each estimates a band of the photoelectron spectrum, without spin–orbit coupling, though beyond about 20 eV a real band often breaks up into satellites. Levels that DFT puts deeper than 40 eV only keep DFT's energies, and are marked so. A level's make-up is Löwdin's, in the free atoms' orbitals. Each spin has levels of its own, which only roughly stand for the ion's multiplets.", "dipole_and_polarisability": "ωB97M-V without its VV10 term, in PySCF, with all electrons in x2c-TZVPPall and diffuse functions. The polarisability is the electronic part alone, from the dipole in small static fields."}, "checks_against_measurements": ["On 13 measured peak cross sections of main-group molecules (etchants, CO2 and halides of Si, Ga, Ge and Sn), BEB on Hartree–Fock's levels is off by a mean of 1.54 Å² (20.6%), and it misses the limits that were set beforehand (20% in values, 50% in their differences, and 85% of those with the right sign). Its mean signed error is -9.8%, and its largest is 3.71 Å². Its differences between related molecules are 38% off, and 10 of the 11 that are clearly not zero have the right sign. On those 13, BEB on G₀W₀'s levels is off by 22.7%, and misses the limits too. On 7 more (alcohols, oxides of nitrogen and C2H2), which are too few to judge, the two are off by 12.5% and 20.6%, or 16.1% and 19.5% with a rough value for SiMe4.", "The rates, and the cross sections away from the peak, aren't checked.", "On 240 measured photoelectron bands up to 20 eV, of 50 small closed-shell molecules with no metal (matched in order), G₀W₀ is off by a mean of 0.24 eV (1.6%) and at most 1.0 eV, which passes the limit of 3% that was set beforehand. On 58 measured first bands of closed shells, many with heavy atoms, G₀W₀ is off by a mean of 0.15 eV (1.3%) and at most 0.5 eV, which passes the limit of 3% that was set beforehand. Radicals' aren't checked.", "On 16 measured polarisabilities (of hydrides, halides, three metallocenes and OsO4), ωB97M-V is off by a mean of 0.31 Å³ (3.6%), which passes the limit of 6% that was set beforehand, as do its trends. It had no case like this one, so this counts as unchecked."], "vertical_ionisation_energy_eV": {"ωB97M-V": 9.96, "PBE0-D3(BJ)": 10.25, "r²SCAN-D4": 10.39, "B2GP-PLYP-D3(BJ)": 10.06, "CCSD(T)": 10.13}, "Hartree–Fock_orbitals_[binding_eV,kinetic_eV,electrons]": [[10.5, 14.7, 2, "moved to the ionisation energy"], [11.8, 14.4, 1], [12.9, 15.7, 1], [19.1, 11.3, 1], [23.2, 10.1, 1]], "BEB_cross_section_Å²": {"10 eV": 0.00731, "12 eV": 0.42, "15 eV": 1.25, "20 eV": 2.36, "30 eV": 3.66, "50 eV": 4.36, "70 eV": 4.29, "100 eV": 3.92, "200 eV": 2.83, "500 eV": 1.54, "1000 eV": 0.908}, "its_peak": {"eV": 55, "Å²": 4.38}, "BEB_rate_coefficient_for_Maxwellian_electrons_m³_per_s": {"kT = 2 eV": {"value": 2.1e-16, "with_the_methods'_highest_and_lowest_ionisation_energies": [1.6e-16, 2.1e-16]}, "kT = 3 eV": {"value": 1.5e-15, "with_the_methods'_highest_and_lowest_ionisation_energies": [1.3e-15, 1.5e-15]}, "kT = 5 eV": {"value": 8.7e-15, "with_the_methods'_highest_and_lowest_ionisation_energies": [7.9e-15, 8.7e-15]}, "kT = 10 eV": {"value": 3.9e-14, "with_the_methods'_highest_and_lowest_ionisation_energies": [3.6e-14, 3.9e-14]}}, "on_G₀W₀'s_levels": {"G₀W₀_levels_[binding_eV,kinetic_eV,electrons,make-up]": [[10.2, 14.8, 2, "99% P 3p"], [11.9, 14.9, 1, "53% P 3p, 23% P 3s"], [12.9, 15.8, 1, "54% P 3p, 28% H 1s"], [18.5, 10.8, 1, "66% P 3s, 30% H 1s"], [20.1, 10.2, 1, "77% P 3s, 21% H 1s"]], "BEB_cross_section_Å²": {"12 eV": 0.35, "15 eV": 1.16, "20 eV": 2.26, "30 eV": 3.64, "50 eV": 4.38, "70 eV": 4.31, "100 eV": 3.94, "200 eV": 2.85, "500 eV": 1.56, "1000 eV": 0.914}, "its_peak": {"eV": 56, "Å²": 4.4}, "BEB_rate_coefficient_for_Maxwellian_electrons_m³_per_s": {"kT = 2 eV": 1.8e-16, "kT = 3 eV": 1.4e-15, "kT = 5 eV": 8.3e-15, "kT = 10 eV": 3.8e-14}, "agreement": "Its first level, at 10.17 eV, is 2% above ωB97M-V's vertical ionisation energy without its spin–orbit shift. Its peak is within 1% of that on Hartree–Fock's levels, and its rate at kT = 3 eV is 8% below theirs."}, "in_ωB97M-V": {"dipole_moment_D": 0.37, "mean_polarisability_Å³": 4.28}, "atoms_in_ωB97X-D3(BJ)_Å": "P 0.000 0.000 0.000; H -0.621 0.497 1.182", "run_times": ["ωB97X-D3(BJ) relaxations of a neutral species, with its vibrations, and its single points in four functionals and with spin–orbit coupling, and its ions at that structure, its Hartree–Fock orbitals and its dipole in small fields, in PySCF (2 atoms): 34 s on 4 vCPUs (Intel Xeon).", "ωB97X-D3(BJ) single points of a neutral and its cation, with the neutral's Hartree–Fock orbitals and G0W0 levels, in PySCF (2 atoms): 8 s on 4 vCPUs (AMD EPYC)."]}